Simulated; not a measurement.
{"formula": "YAu4In", "space_group": "Cmmm", "property": "electric field gradients and quadrupole couplings", "method": {"name": "r²SCAN", "program": "dft", "known_error": "These runs use's own PAW data, which differ from the ground state's."}, "notes": ["The gradients are for atoms at rest. Vzz is the tensor's principal value of largest size. A coupling is the size of eQVzz/h, for the isotope's tabulated quadrupole moment Q (Stone, IAEA, INDC(NDS)-0833, 2021). A site's number counts its element's sites in the structure's order.", "Spin–orbit coupling is left out, which can move the gradients at and beside Au and In. In our tests it moved some heavy elements' by next to nothing, and Bi's in Bi₂Se₃ by over half."], "caution": "Some of these results are doubtful; see the notes after them.", "structure": {"cell": {"a": 5.116, "b": 9.091, "c": 5.098}, "sites": [["Y", "2a", 0, 0, 0], ["Au", "4i", 0, 0.3333, 0], ["Au", "4j", 0, 0.1709, 0.5], ["In", "2c", 0.5, 0, 0.5]], "relaxed_in": "r²SCAN", "starting_structure": "a calculated one from the Alexandria database"}, "values": {"sites": {"Y": {"Vzz_1e21_V_per_m2": -3.66, "asymmetry": 0.07}, "Au1": {"Vzz_1e21_V_per_m2": 10.2, "asymmetry": 0.92, "Vzz_axis": "along a", "isotope": "197Au", "quadrupole_coupling_size_MHz": 136, "highest_NQR_line_MHz": 76.6}, "Au2": {"Vzz_1e21_V_per_m2": 5.7, "asymmetry": 0.41, "Vzz_axis": "along c", "isotope": "197Au", "quadrupole_coupling_size_MHz": 75.4, "highest_NQR_line_MHz": 38.7}, "In": {"Vzz_1e21_V_per_m2": 3.37, "asymmetry": 0.88, "isotope": "115In", "quadrupole_coupling_size_MHz": 62.9, "highest_NQR_line_MHz": 9.79}}}, "ground_state": {"method": "r²SCAN", "program": "dft", "energy_above_hull_meV_per_atom": 33, "magnetic_order": "none"}, "notes_on_the_results": {"notes": ["By Löwdin's projections in the DFT code, Au1's d orbitals hold 9.66 electrons, and dxy + dx²−y² − (dxz + dyz)/2 − dz² is −0.01, with z along the axis of Vzz; Au2's d orbitals hold 9.68 electrons, and dxy + dx²−y² − (dxz + dyz)/2 − dz² is +0.01, with z along the axis of Vzz. These counts move charge from anions to cations, so they compare only between sites with like neighbours, and to about 0.03 electron. A positive imbalance makes Vzz more positive, but uneven p orbitals, which aren't counted, often outweigh it.", "The gradient at Au1 and Au2 is less sure than the known error says. Those of linear gold(I) were 11 to 38% too small, and those of square-planar gold(III) up to 1.9 mm/s off, most of all where the measured one is near zero.", "At Y and In, a coarser mesh of k-points may change the gradient by up to a quarter, or by 0.04 × 10²¹ V/m² where it is small.", "Where the asymmetry is near 1, Vzz's sign and axis say little."]}, "run_times": {"this_property": ["r²SCAN single point with electric field gradients (6 atoms, 3,584 k-points): 66 s on 4 vCPUs (Intel Xeon).", "r²SCAN single point with electric field gradients on a coarser k-mesh as a check (6 atoms, 1,600 k-points): 30 s on 4 vCPUs (Intel Xeon).", "r²SCAN single point (6 atoms, 720 k-points): 27 s on 4 vCPUs (AMD EPYC).", "Together these used 8.2 vCPU-minutes."]}}